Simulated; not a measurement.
{"material": "AlN with La on 16.7% of the cation sites, as a (0001) film at -1% biaxial strain", "wanted": "its permittivity, stiffness and piezoelectric constants", "series": ["AlN with 8 X on cation sites, in a cell of 48 formula units, as a film at -1% strain: the element X changes", "AlN with n La on cation sites, in a cell of 48 formula units, as a film at -1% strain: the number n changes", "AlN with 8 La on cation sites, in a cell of 48 formula units, as a film: the strain changes", "Wurtzites with 8 La on cation sites, in a cell of 48 formula units, as a film at -1% strain: the host changes"], "method": "Plane-wave PAW DFT in our DFT code, at 0 K, in a neutral periodic cell of 48 formula units, Al40La8N48, with a smooth cutoff centred at 570 eV (510 in HSE06). Structures were searched with the learned potential PET-MAD, and relaxed on the forces of r²SCAN+rVV10. The cations are in one fixed quasi-random arrangement. The film is a bulk cell with no surfaces, whose plane is held at this strain from the same composition's stress-free wurtzite phase (positive is tensile). Its height is free. Values in r²SCAN, PBEsol and LDA are each relaxed again in that functional, on its own lattice. Gaps are between the last filled and the first empty level on four k-points that include Γ, after a search for lower electronic states, and HSE06's are on the r²SCAN+rVV10 structures. Optical permittivities and Born charges are by perturbation theory, on k-points that our DFT code refines. The ions' harmonic response, the stiffness and the Berry phases are by finite differences on the k-point (¼, ¼, ¼).", "definitions": "Permittivities are relative and at fixed strain, stiffnesses are at fixed field, and piezoelectric constants are the proper ones. All are those of one domain, with no part from moving walls, hopping defects or a change of phase. Axis 3 is c, from a cation to the anion that it bonds along c, and the tensors are averaged about it. d33f = e33/C33 and e31f = e31 − e33·C13/C33 are a clamped film's, kt² = e33²/(e33² + ε₀·ε33·C33), and the sound speed is the longitudinal one at open circuit. Stiffnesses are the slopes of the stress in the strained state, and C13 is that of σ3. The effective polar frequency is that at which one vibration with all the Born charges' strength would give the ions' part of the permittivity. The shifts are means along axis 3, for a field or a strain along it, and linearity is tested only there. Coordinations are Hoppe's effective ones.", "known_errors": ["Mean errors of r²SCAN+rVV10 against measurements at room temperature, with marks that were set beforehand: undoped wurtzites' stiffness, 5% on 15 values (mark 10%); undoped wurtzites' piezoelectric constants, 17% on 6 values (mark 20%); undoped wurtzites' static permittivity, 8% on 5 values (mark 15%); AlScN's stiffness, 5% on 14 values (mark 10%) and 8% on 6 changes with doping (mark 50%); AlScN's piezoelectric constants e, 10% on 11 values (mark 20%) and 22% on 2 changes with doping (mark 50%); AlScN's piezoelectric constants d, 13% on 7 values (mark 30%); d33 in wurtzite alloys other than AlScN, 57% on 4 values (mark 30%), which misses; their gain in d33, 37% on 6 changes with doping (mark 50%); AlN alloys' coupling, 36% on 7 values (mark 30%) and 65% on 2 changes with doping (mark 50%), which misses; AlN alloys' sound speed, 6% on 5 values (mark 7%) and 20% on 3 changes with doping (mark 50%); AlN alloys' static permittivity, 19% on 8 values (mark 20%); wurtzites' optical permittivity, 12% on 11 values (mark 10%) and 37% on 5 changes with doping (mark 50%), which misses.", "For AlN and its alloys alone, the sizes were off by these amounts: static permittivity −35 to +15% (9 values); constants e −13 to +24% (14 values); constants d −22 to +28% (9 values); coupling −4 to +94% (7 values); stiffness −16 to +14% (19 values); optical permittivity −6 to −3% (3 values).", "Most alloys' measured values are films' or resonators', and laboratories differ by up to about half, so that error may not all be the method's. Strained films, GaN's piezoelectric constants and hosts other than AlN, GaN and ZnO weren't checked against measurements.", "Against denser k-meshes, in three alloys, the semilocal permittivities, stiffnesses and e33 moved by 0.2% at most, and the shears' e by under 2%.", "In 8 polar cells VASP, along our DFT code's patterns of shifts, differed on average by 12.6% in the ions' part of ε33, 1.2% in e33 and 0.3% in C33.", "In 12 nitride alloys, the standard deviation between two or three quasi-random arrangements was 0 to 8% in e33, 1 to 12% in d33f and 0 to 5% in ε33."], "phases": {"wurtzite": {"static_permittivity_33": {"r²SCAN+rVV10": 13.02, "r²SCAN": 13.11, "PBEsol": 13.88, "LDA": 13.59}, "static_permittivity_11": {"r²SCAN+rVV10": 11.06, "r²SCAN": 11.07, "PBEsol": 11.79, "LDA": 11.62}, "optical_permittivity_33": {"r²SCAN+rVV10": 5.27, "r²SCAN": 5.24, "PBEsol": 5.8, "LDA": 5.72}, "optical_permittivity_11": {"r²SCAN+rVV10": 5.13, "r²SCAN": 5.1, "PBEsol": 5.64, "LDA": 5.57}, "e33_C_per_m2": {"r²SCAN+rVV10": 1.02, "r²SCAN": 0.96, "PBEsol": 1.16, "LDA": 1.22}, "e31_C_per_m2": {"r²SCAN+rVV10": -0.64, "r²SCAN": -0.62, "PBEsol": -0.68, "LDA": -0.7}, "e15_C_per_m2": {"r²SCAN+rVV10": -0.64, "r²SCAN": -0.61, "PBEsol": -0.67, "LDA": -0.71}, "d33f_pm_per_V": {"r²SCAN+rVV10": 3.15, "r²SCAN": 2.99, "PBEsol": 3.9, "LDA": 3.89}, "e31f_C_per_m2": {"r²SCAN+rVV10": -0.98, "r²SCAN": -0.94, "PBEsol": -1.1, "LDA": -1.14}, "thickness_coupling_kt2_percent": {"r²SCAN+rVV10": 2.7, "r²SCAN": 2.4, "PBEsol": 3.6, "LDA": 3.8}, "C33_GPa": {"r²SCAN+rVV10": 324, "r²SCAN": 321, "PBEsol": 299, "LDA": 315}, "C11_GPa": {"r²SCAN+rVV10": 297, "r²SCAN": 297, "PBEsol": 276, "LDA": 288}, "C12_GPa": {"r²SCAN+rVV10": 145, "r²SCAN": 142, "PBEsol": 139, "LDA": 148}, "C13_GPa": {"r²SCAN+rVV10": 108, "r²SCAN": 106, "PBEsol": 107, "LDA": 114}, "C44_GPa": {"r²SCAN+rVV10": 77, "r²SCAN": 78, "PBEsol": 70, "LDA": 72}, "sound_speed_along_c_km_per_s": {"r²SCAN+rVV10": 8.86, "r²SCAN": 8.84, "PBEsol": 8.56, "LDA": 8.69}, "gap_eV": {"r²SCAN+rVV10": 2.82, "r²SCAN": 2.85, "PBEsol": 2.26, "LDA": 2.36, "HSE06": 3.63}, "lattice_constants_A": {"r²SCAN+rVV10": [3.213, 5.227], "r²SCAN": [3.218, 5.235], "PBEsol": [3.218, 5.224], "LDA": [3.192, 5.185]}, "what_explains_them_in_r²SCAN+rVV10": {"c_over_a": 1.627, "mean_u": 0.3795, "least_and_most_buckling_of_a_column_A": [0.12, 0.81], "volume_per_cation_site_A3": 23.36, "density_g_per_cm3": 4.239, "by_element": {"Al": {"coordination": 3.9, "bond_A": 1.906, "bader_charge_e": 2.48, "born_charge_11_33_e": [2.6, 2.72], "shift_against_N_pm_per_MV_per_cm": 0.29, "shift_against_N_pm_per_percent_of_strain": 0.58}, "La": {"coordination": 4.1, "bond_A": 2.329, "bader_charge_e": 1.8, "born_charge_11_33_e": [3.83, 4.0], "shift_against_N_pm_per_MV_per_cm": 0.48, "shift_against_N_pm_per_percent_of_strain": 1.98}, "N": {"coordination": 3.5, "bond_A": 1.915, "bader_charge_e": -2.37, "born_charge_11_33_e": [-2.8, -2.93]}}, "mean_stress_in_the_plane_GPa": -3.6, "effective_polar_frequency_11_33_per_cm": [531, 486], "ions'_part_of_the_permittivity_33": {"linear": 7.75, "between fields of ±1 MV/cm": 7.74}, "with_the_ions_clamped": {"e33_C_per_m2": -0.69, "C33_GPa": 413}, "ions'_part_of_e33_C_per_m2": {"linear": 1.71, "between strains of ±0.5%": 1.71}}}}, "changes": {"from": "AlN with La on 16.7% of the cation sites, as a (0001) film at 0% biaxial strain", "the wurtzite phase's static permittivity along c": {"r²SCAN+rVV10": -0.08, "r²SCAN": -0.09, "PBEsol": -0.13, "LDA": -0.1, "methods_agree_on_the_sign": "yes"}, "the wurtzite phase's e33, in C/m²": {"r²SCAN+rVV10": -0.15, "r²SCAN": -0.15, "PBEsol": -0.16, "LDA": -0.16, "methods_agree_on_the_sign": "yes"}, "the wurtzite phase's d33 with its plane clamped, in pm/V": {"r²SCAN+rVV10": -0.63, "r²SCAN": -0.63, "PBEsol": -0.75, "LDA": -0.72, "methods_agree_on_the_sign": "yes"}, "the wurtzite phase's thickness coupling kt², in %": {"r²SCAN+rVV10": -1.0, "r²SCAN": -0.9, "PBEsol": -1.1, "LDA": -1.2, "methods_agree_on_the_sign": "yes"}, "the wurtzite phase's C33, in GPa": {"r²SCAN+rVV10": 14, "r²SCAN": 14, "PBEsol": 15, "LDA": 16, "methods_agree_on_the_sign": "yes"}}, "r²SCAN+rVV10_structure_of_the_wurtzite_phase": {"cell_A": [[9.639, 0.0, 0.0], [0.0, 11.13, 0.0], [0.0, 0.0, 10.454]], "fractional_positions": {"Al": "0.0040 0.9992 0.9960; 0.1598 0.2465 0.9948; 0.9941 0.1596 0.2400; 0.1609 0.4060 0.2399; 0.9896 0.0000 0.4976; 0.1494 0.2532 0.4898; 0.9947 0.1657 0.7468; 0.1593 0.4061 0.7534; 0.0111 0.5047 0.9920; 0.1594 0.7538 0.0068; 0.0073 0.6775 0.2441; 0.1563 0.9279 0.2430; 0.9940 0.5007 0.5113; 0.1455 0.7626 0.5023; 0.9923 0.6696 0.7500; 0.1485 0.9225 0.7569; 0.3269 0.9977 0.9957; 0.4983 0.2513 0.0075; 0.3267 0.1779 0.2405; 0.5110 0.3964 0.2409; 0.5081 0.2441 0.4862; 0.3248 0.1549 0.7526; 0.3282 0.4878 0.0188; 0.4969 0.7522 0.9965; 0.5037 0.9310 0.2560; 0.5127 0.7572 0.5211; 0.5015 0.9205 0.7534; 0.8303 0.2538 0.9856; 0.6728 0.1581 0.2580; 0.6771 0.9943 0.4965; 0.8325 0.2474 0.5115; 0.6657 0.1580 0.7371; 0.8428 0.4202 0.7499; 0.6669 0.5024 0.0001; 0.8496 0.7506 0.9908; 0.8479 0.9197 0.2580; 0.6793 0.4996 0.5193; 0.8349 0.7471 0.5135; 0.6781 0.6743 0.7544; 0.8418 0.9144 0.7427", "La": "0.3295 0.0069 0.4970; 0.5099 0.3905 0.7578; 0.3331 0.6729 0.2467; 0.3313 0.4909 0.4757; 0.3192 0.6770 0.7536; 0.6723 0.0021 0.0042; 0.8481 0.4101 0.2582; 0.6721 0.6828 0.2552", "N": "0.9973 0.0042 0.1803; 0.1521 0.2452 0.1780; 0.9899 0.1629 0.4323; 0.1173 0.4055 0.4175; 0.9958 0.0079 0.6821; 0.1602 0.2429 0.6837; 0.9964 0.1641 0.9312; 0.1668 0.4095 0.9385; 0.0373 0.5233 0.1705; 0.1484 0.7736 0.1821; 0.9933 0.6617 0.4352; 0.1316 0.9128 0.4209; 0.0071 0.5028 0.6960; 0.1231 0.7730 0.6797; 0.0089 0.6654 0.9310; 0.1641 0.9162 0.9422; 0.3301 0.0090 0.1976; 0.5085 0.2316 0.1878; 0.3264 0.2116 0.4178; 0.5466 0.4022 0.4295; 0.3218 0.9898 0.7179; 0.4893 0.2000 0.6606; 0.3320 0.1682 0.9407; 0.4955 0.4173 0.9733; 0.3362 0.4590 0.2019; 0.5012 0.7922 0.1650; 0.3294 0.7067 0.4876; 0.5277 0.9041 0.4339; 0.3126 0.4798 0.6905; 0.5286 0.7650 0.6971; 0.3283 0.6577 0.9897; 0.4741 0.9061 0.9283; 0.6776 0.9964 0.2258; 0.8265 0.2197 0.1665; 0.6755 0.1613 0.4420; 0.8356 0.4132 0.4824; 0.6739 0.9953 0.6921; 0.8304 0.2497 0.6938; 0.6561 0.1996 0.9137; 0.8401 0.4219 0.9424; 0.6511 0.4921 0.1756; 0.8639 0.7692 0.1715; 0.6682 0.6620 0.4770; 0.8360 0.9076 0.4446; 0.6908 0.5140 0.7002; 0.8362 0.7517 0.6934; 0.6711 0.6712 0.9451; 0.8639 0.9056 0.9209"}}, "run_times": ["one phase's search with PET-MAD, and its r²SCAN+rVV10 relaxations in our DFT code (96 atoms): 182 s on 4 vCPUs (AMD EPYC).", "one phase's search with PET-MAD, and its r²SCAN+rVV10 relaxations in our DFT code (96 atoms): 133 s on 8 vCPUs (AMD EPYC).", "one phase's r²SCAN+rVV10 relaxations in our DFT code as a clamped film, with starts and steps from PET-MAD (96 atoms): 126 s on 8 vCPUs (AMD EPYC).", "r²SCAN+rVV10 relaxations and responses to fields and strains, for 1 phase, in our DFT code (96 atoms): 3,285 s on 16 vCPUs (Intel Xeon).", "the phases relaxed again in r²SCAN, in our DFT code, with steps from PET-MAD (96 atoms): 198 s on 8 vCPUs (Intel Xeon).", "r²SCAN relaxations and responses to fields and strains, for 1 phase, in our DFT code (96 atoms): 479 s on 16 vCPUs (AMD EPYC).", "the phases relaxed again in PBEsol, in our DFT code, with steps from PET-MAD (96 atoms): 217 s on 8 vCPUs (Intel Xeon).", "PBEsol relaxations and responses to fields and strains, for 1 phase, in our DFT code (96 atoms): 1,298 s on 16 vCPUs (Intel Xeon).", "the phases relaxed again in LDA, in our DFT code, with steps from PET-MAD (96 atoms): 62 s on 8 vCPUs (AMD EPYC).", "LDA relaxations and responses to fields and strains, for 1 phase, in our DFT code (96 atoms): 264 s on 16 vCPUs (AMD EPYC).", "HSE06 single points in our DFT code, with a search for lower electronic states (96 atoms): 14 s on one H100."]}